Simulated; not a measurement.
{"film": "TaN", "face": "ε-TaN(10-11)", "precursor": "TaI5", "co_reactants": ["NH3"], "about": "A calculated cycle of thermal atomic layer deposition (ALD), in growth on one face of the film itself, so it says nothing of nucleation on another material. Its values are calculated, and use a measurement only where they say so. The precursor and the process may never have been tried, and volatility wasn't calculated. * marks an adsorbed species, (g) a gas and (s) a solid. Formulas show which atoms are joined, and no multiple bonds.", "caveat": "In rev-vdW-DF2's tests of this slab with Cl, CO and an adatom, a finer k-mesh than the energies' moved an energy of adsorption by up to 0.02 eV (0.7%), a wider cell (where the site was the same) by 0.006 eV (0.3%), and more held layers by 0.03 eV (1.1%), where the percentages are of those energies' mean size. Vibrations are taken on a rigid slab, so by the reduced mass the stretch of a bond to one of its N, other than H's, can be a quarter or more too low. The film is taken to be this form of the crystal, though it may grow in another, or be amorphous.", "series": ["Thermal ALD on ε-TaN(10-11) with NH3, in which the metal's precursor changes", "Thermal ALD on ε-TaN(10-11) from TaI5, in which the co-reactant changes", "Thermal ALD from TaI5 and NH3, in which the film or its face changes"], "conditions": "TaI5 at 10 Pa for 2 s, then NH3 at 100 Pa for 10 s, each followed by 5 s in vacuum.", "method": {"slab": "The slab was cut from the crystal at rev-vdW-DF2's lattice (a = 5.210, c = 2.913 Å), and is 9.2 Å thick, with its lowest 58% of atoms held and N outermost. In rev-vdW-DF2 it had the lowest surface energy of 12 endings with the film's own formula, of 4 low-index faces that aren't polar, each in its smallest cell.", "dft": "Plane-wave PAW DFT in our DFT code. Each adsorbed fragment and each step was calculated alone on a slab about 11 to 14 Å wide. Learned potentials proposed poses and paths, and rev-vdW-DF2 gave the structures and the adsorbates' harmonic vibrations. r²SCAN+rVV10, optB88-vdW and RPBE are single points on those. optB88-vdW is close kin to rev-vdW-DF2, so their agreement shows little. RPBE has no dispersion, and can leave a molecule unbound on those structures, which acts as a false barrier to its landing, so its kinetics means little for bulky precursors.", "network": "The steps were listed by rule: the loss of each ligand, the scissions of small fragments, chosen transfers of H and of ligands, and the ways to volatile products. A step outside that list may be faster. A metal complex or silane that any of our cycles doses is taken only in the pose in which it lands, even where a step makes it on the face. Some have a form that is lower by 0.2 to about 2 eV, so such a step can be far too slow. On a nitride the metal can also take one NH3, or a fragment of it, which may have fewer H as ligands leave. It keeps that while its other ligands leave in one assumed order. The metal and its N then join a nitride as at a kink, bare or with one adsorbed O, or in the further run with one halogen, and nitrides can grow in every run. No N bridges two adsorbed metal atoms, and the slab's own N can be bonded to, but leaves only by way of the solid. An amine or a hydrazine gives the metal N only by breaking on the face. For crowding, species with only N, H and the metal count as a co-reactant's, whichever reactant brought their N.", "rates": "Harmonic transition-state theory, on the adsorbates' own modes less a saddle's lowest, with those under 50 cm⁻¹ raised to that, and ideal gases with their full entropy. There's no tunnelling, and equivalent paths count once. Diffusion and a molecule's landing in its adsorbed state are assumed to have no barrier. An atom joins or leaves a solid, with no barrier, as a bare adatom. On a flat face a lone one usually lies well above the solid, so the last ligand may leave more easily at a real step or island. A metal atom can also do so with one of the face's O, as at a kink, and in a further run with one halogen. Either can give etching, which may or may not be real. Where DFT's layers of a compound film's own elements, or of Al or Zn, gather into islands, atoms also pass straight between those and the solids, which can speed etching as well as growth, though a step's values are a lone adatom's. Other atoms first have to leave theirs.", "simulation": "Our own mean-field rate equations, with 15 sites a nm² and nothing fitted to measurements, ran from the clean face for up to 100 cycles. Residues can go on building up for thousands, so even a growth that isn't marked as still changing may later fall, or stop. By-products never return, one with a metal, Si or B but no C or H leaves no faster than its vapour pressure in that functional allows (where it isn't also a reactant, and the calculated solids and 100 Pa of O2 can make it up; RPBE's is often many powers of ten above the others', and can give false etching), and the face keeps its structure. In a cycle, residues stay on top and block the face, and a solid that their chemical potentials favour is only noted. The precursor was also run by itself, on the steps that all its cycles on this face share, and once more with its metal's carbides, nitrides, oxides and phosphides free to grow and one atomic layer of the film within reach. Any carbon of its own can also become graphite, with no barrier, in a third such run, and in no other. In those three its own O, and its N except on a nitride, are crowded as its other fragments are. No other solid has a surface of its own, so the model can miss the growth of an oxide that ends a real window. The cycles ended sooner only where they repeated exactly, or were very slow to integrate. Any others are marked as still changing if their deposit varied by over 5% plus 0.005 atoms a nm² in the last 30, unless they swing. A swing's mean can depend on the time steps. The metal and each calculated compound of the film's two elements can grow, with no barrier to nucleation or to mixing, though a bare metal atom reaches a compound only through its pure solid, and one atomic layer of the earlier film can react in each cycle, or in the whole of a reactant's run by itself. Many windows rest on that depth. Bare foreign adatoms that are under 1e-20 a site name no solid, unless the face also holds islands of them, or bare carbon chains.", "crowding": "A fragment's binding weakens as in DFT's layers of it, or of one with the same two or more atoms other than H, and steeply beyond the densest, which a small cell can make too sharp for a large ligand. Any other, and NH3, is raised by the layer's spreading pressure times its van der Waals footprint, and if it's volatile by at most its binding. Any attraction in DFT's layers is left out, unless single atoms gather into islands. A gas with a calculated vapour pressure counts as volatile above 1e-4 Pa, a sharp switch that can itself start or stop the growth. Only this cycle's own layers lend their curves, so another cycle on this face may crowd the same fragment differently. A molecule that may lie on top of the layer takes almost no room, so one that evaporates slowly can pile up past a layer. A metal complex's saddle is raised as its reactants are, and any other by the mean of its two sides. There are no hydrogen bonds between unlike species, so NH3 and H2O are hindered too much. In 5678 of our rev-vdW-DF2 calculations of a fragment or a saddle in a layer of another, made after this rule was chosen, the mean rise was 0.52 eV, and 0.80 eV by this rule, whose mean error was 0.50 eV (77% of the rises' mean size). 40% of those layers were of O, CO, Cl or F, and 75% on pure metals. A full layer can jam, since a step's products need their whole size in it, which can give a false lack of growth. Growth can be very sensitive to those sizes: making one residue 7% smaller cut one cycle's a hundredfold, and giving fragments that differ only in H their own sizes, in place of one, moved some onsets by over 200 K, in several functionals alike. The model also assumes that H crowds only H, that bare metal atoms crowd only each other, that a co-reactant's own O, N, halogen, Si, B, Al or Zn species crowd only each other (but for O beside a halide or oxide precursor), and that all the rest crowd each other. In DFT's layers those groups do crowd each other. The assumption stands in for a real layer's defects and for reactions on top of it, so the groups' amounts can add up to more than a real face holds. One further run has a single group."}, "checks_against_measurements": ["This model missed our pass mark against published processes (70% of each outcome right, and temperatures within 50 K, better than guessing their median and 75% in order). So did an earlier version, whose cases guided its changes. It ran at its own doses, on flat faces, and is fitted to no case, but wasn't built blind to any. Growth counted, self-limited or not, at any temperature that the paper tried, unless one foreign solid stayed favoured. The figures are rev-vdW-DF2's. Its new cases are too few for a pass. Of 6 processes that grew the metal, it grew it in 3, but all of those are just old cases with one more dose. In 6 that grew an oxide or a nitride, it grew no metal, but nothing else either. For 7 precursors, its temperatures of decomposition were a mean 219 K from the published ones (42% of the absolute temperature; +162 K with its sign), or 120 K (23%; +40 K) if their carbon can become graphite, against 85 K for guessing their median. Many of the published ones are only upper bounds, and one is disputed. On the old cases, which are no test of the changes, it grew the metal in 19 of the 24 that did (RPBE in 4, and rev-vdW-DF2 in 2 if every adsorbate crowds every other), and wrongly in 3 of the 11 that didn't. It was off by 78 K (16%; +58 K) in 18 lowest reported temperatures of growth, against 47 K for guessing, and by 267 K (50%; +255 K) in 8 of decomposition, or 126 K (24%; +37 K) with graphite, against 86 K. Temperatures outside 50 to 650 °C count as those ends, and without graphite 9 of the 15 precursors didn't decompose below 650 °C. Most of the processes that grew the metal burn the ligands of Ru, Rh or Ir, and none confirms the model's growth from a chloride, or of a silicide or an aluminide.", "The model also missed our pass mark on published processes for Co, Cu, Ni, Pt, W and four nitrides, with no silicide or aluminide among them. They were listed beforehand, but the model was then changed after runs on closely related cycles, and a few weren't calculated. In rev-vdW-DF2 it grew the metal in 13 of 15 that did (7 if every adsorbate crowds every other, and 4 in RPBE), though two of those were only a Cu precursor's own decomposition. The count stayed at 13 until more of nitrogen's steps were added, which made it 14, but that came after these results had been seen, so the gain is no test. It grew the metal in just 2 of 12 more that had been set aside as poorer tests. It grew a conducting nitride in 2 of 10 that did, and only from 450 °C. Of 28 that gave an oxide, another nitride or nothing, it wrongly grew the conductor in 11 (4 with that crowding), and nothing in 14. With O₂ or O₃ as the only co-reactant, all 12 processes of Co, Cu, Ni and W really gave oxides, but it gave the metal in 7. It was off by a mean 122 K (23% of the absolute temperature; +89 K with its sign) in 11 lowest reported temperatures of growth, most of all on the nitrides, against 79 K for guessing their median. In 11 temperatures of decomposition, many only bounds and none on Cu or Ni, it was off by 264 K (51%; +264 K), or 135 K (26%; +84 K) with graphite, against 66 K. Those figures count as 650 °C the 2 that didn't grow below that, and the 7 that didn't decompose (1 with graphite).", "Against the tabulated enthalpies of 26 whole reactions of 12 precursors (halides, carbonyls and RuO₄), for each molecule of precursor, the mean absolute error was 1.57 eV (47% of the mean size) in rev-vdW-DF2, 1.59 (47%) in r²SCAN+rVV10, 1.94 (57%) in optB88-vdW and 1.76 (52%) in RPBE. Every one was too far uphill in every method, so the methods' spread doesn't show this error. VASP repeated three of them in all but RPBE, and was a further 0.05 to 0.36 eV uphill (2% to 13% of the error). In rev-vdW-DF2, 93 differences between them of over 0.3 eV (5.1 on average) were 15% off, and 95% had the right sign. So rev-vdW-DF2 missed our pass mark (0.5 eV and 15%). For 3 that burn two precursors' ligands, the mean absolute error was 5.53 eV (8.9% of the mean size) in rev-vdW-DF2, 4.46 (7.1%) in r²SCAN+rVV10, 5.67 (9.1%) in optB88-vdW and 4.88 (7.8%) in RPBE. So rev-vdW-DF2 missed our pass mark (the same).", "Against 15 barriers of small molecules on Ru, Rh, Ir and NiAl, derived from measurements (three are those of functionals that match molecular beams, one of them RPBE), the mean absolute error was 0.41 eV (46% of the mean size) in rev-vdW-DF2, 0.50 (55%) in r²SCAN+rVV10, 0.35 (39%) in optB88-vdW and 0.16 (18%) in RPBE. On average rev-vdW-DF2 put the 7 from the gas 0.56 eV (77%) too low, the 5 splittings on the surface 0.29 eV (31%) too low and the 3 recombinations 0.28 eV (22%) too high. In rev-vdW-DF2, 29 differences between them of over 0.2 eV (0.87 on average) were 58% off, and 86% had the right sign. So rev-vdW-DF2 missed our pass mark (0.2 eV and 25%, with differences under 50% off and 85% right in sign). RPBE met it. Trends between faces are barely tested. No measured case had a halogen, a precursor or a large ligand, or was on Mo or a silicide.", "Against 9 binding energies of H, O and small molecules on Ru, Rh and Ir, derived from measurements, the mean absolute error was 0.33 eV (29% of the mean size) in rev-vdW-DF2, 0.49 (43%) in r²SCAN+rVV10, 0.33 (29%) in optB88-vdW and 0.29 (25%) in RPBE. In rev-vdW-DF2, all of them were too strong. RPBE's error is mostly that of NH₃ and two alkanes, which it binds too weakly or not at all. In rev-vdW-DF2, 7 differences between them of over 0.2 eV (0.61 on average) were 25% off, and 100% had the right sign. So rev-vdW-DF2 missed our pass mark (0.2 eV and 25%, with differences under 50% off and 85% right in sign). Trends between faces are barely tested. No measured case had a halogen, a precursor or a large ligand, or was on Mo or a compound."], "this_network": {"fragments": 59, "steps": {"with a saddle": 84, "with no saddle on their lowest proposed path": 10, "with an estimated top": 30, "dropped, since a fragment of theirs falls apart by itself": 5, "left out for want of a value": 4}, "layers": 7, "left_out": ["Ta(NH2)I5* → Ta(HI)(NH)I4*", "Ta(NH2)I5* + H* → Ta(NH2)I4* + HI*", "TaNI4* → TaI4* + N*", "Ta(NH2)I2* → Ta(HI)(NH)I*"]}, "how_steps_are_given": "Each functional's list is the reaction energy and the barrier (electronic, in eV), and log10 of the rate constant per second at 200, 300 and 400 °C. All are for the bare face, and count from reactants that lie apart, so crowding changes them. A rate is the constant times each reactant's coverage, and a landing's is for one site at its dose's pressure. The bonds and the prefactor are rev-vdW-DF2's, and the prefactor goes with the electronic barrier at 300 °C. The lists of fastest steps rank only scissions, chosen transfers and desorption, and not additions or most other reverse steps, which may be faster.", "cycle": {"simulation": "rev-vdW-DF2's at 375 °C", "outcome": "self-limited growth; a dose converts or removes nearly all of the main solid within reach, so the amounts may depend on that assumed depth", "its last cycle's balance for each Ta atom, to two figures, without traces but with side reactions, which an endless supply of gas can make huge": "44 TaI5(g) + 460 NH3(g) → 0.012 Ta4N5(s) + 0.17 Ta5N6(s) + 0.11 TaN(s) + 43 TaI4(g) + 700 H2(g) + 24 I2(g) + 230 N2(g) + 0.078 I(g)", "doubt": "For its gases to leave at 375 °C, the model's crowding has to weaken their binding: TaI4's by at least 2.9 eV and I2's by at least 3.2 eV. On a real face they may stay, or react in another way.", "route": "One closed route along that cycle's net flows, for one unit of Ta5N6. Others run beside it, so its net reaction needn't be the balance.", "net": {"reaction": "5 TaI5(g) + 6 NH3(g) → Ta5N6(s) + 9 H2(g) + 25/2 I2(g)", "electronic energy, and free energy at 200, 300 and 400 °C with each gas at 1 bar, in eV": {"rev-vdW-DF2": [8.08, 0.77, -0.31, -1.39], "r²SCAN+rVV10": [9.86, 2.55, 1.47, 0.39], "optB88-vdW": [8.33, 1.03, -0.05, -1.14], "RPBE": [11.29, 3.98, 2.9, 1.82]}, "agreement": "The functionals disagree on the sign at 300 °C, where they differ by up to 3.21 eV, or 271% of its mean size."}, "doses": [{"dose": "TaI5", "sum": "5 TaI5(g) + 5 N* → 5 TaN(s) + 25/2 I2(g)", "steps": [{"step": "TaI5(g) → TaI2* + 3 I*", "times": "5", "note": "No minimum was found for TaI5*, whose pieces stand for it.", "rev-vdW-DF2": [-8.53, 0.0, 3.5, 3.4, 3.4], "r²SCAN+rVV10": [-9.21, 0.0, 3.5, 3.4, 3.4], "optB88-vdW": [-8.49, 0.0, 3.5, 3.4, 3.4], "RPBE": [-6.08, 0.0, 3.5, 3.4, 3.4]}, {"step": "TaI2* + N* → TaNI2*", "times": "5", "rev-vdW-DF2": [-0.96, 0.46, 7.9, 8.7, 9.3], "r²SCAN+rVV10": [-1.15, 0.5, 7.5, 8.5, 9.1], "optB88-vdW": [-1.06, 0.44, 8.1, 8.9, 9.5], "RPBE": [-1.18, 0.5, 7.5, 8.4, 9.1], "bonds_at_the_saddle": "Ta–N 3.39 Å", "log10_prefactor": 12.8}, {"step": "TaNI2* → TaNI* + I*", "times": "5", "rev-vdW-DF2": [-0.14, 0.02, 11.8, 11.8, 11.8], "r²SCAN+rVV10": [-0.11, 0.08, 11.1, 11.3, 11.4], "optB88-vdW": [-0.08, 0.09, 11.1, 11.2, 11.4], "RPBE": [-0.15, 0.19, 10.0, 10.4, 10.6], "bonds_at_the_saddle": "Ta–I 3.95 Å", "log10_prefactor": 12.0}, {"step": "TaNI* → TaN* + I*", "times": "5", "rev-vdW-DF2": [-0.08, 0.24, 9.9, 10.3, 10.6], "r²SCAN+rVV10": [-0.05, 0.25, 9.8, 10.2, 10.6], "optB88-vdW": [-0.14, 0.15, 10.8, 11.1, 11.3], "RPBE": [0.12, 0.37, 8.5, 9.2, 9.7], "bonds_at_the_saddle": "Ta–I 3.04 Å", "log10_prefactor": 12.5}, {"step": "TaN* → TaN(s), as at a kink, with no saddle by assumption", "times": "5", "reaction_energy_eV": {"rev-vdW-DF2": -1.39, "r²SCAN+rVV10": -1.53, "optB88-vdW": -1.29, "RPBE": -1.14}}, {"step": "2 I* → I2(g)", "times": "25/2", "note": "No minimum was found for I2*, whose pieces stand for it.", "rev-vdW-DF2": [5.37, 5.37, -40.9, -31.1, -24.2], "r²SCAN+rVV10": [5.88, 5.88, -46.3, -35.6, -28.0], "optB88-vdW": [5.44, 5.44, -41.7, -31.7, -24.7], "RPBE": [4.41, 4.41, -30.7, -22.6, -17.0], "log10_prefactor": 16.1}]}, {"dose": "NH3", "sum": "5 TaN(s) + 6 NH3(g) → Ta5N6(s) + 9 H2(g) + 5 N*", "steps": [{"step": "NH3(g) → NH3*", "times": "6", "rev-vdW-DF2": [-1.69, 0.0, 5.3, 5.2, 5.2], "r²SCAN+rVV10": [-1.84, 0.0, 5.3, 5.2, 5.2], "optB88-vdW": [-1.72, 0.0, 5.3, 5.2, 5.2], "RPBE": [-1.22, 0.0, 5.3, 5.2, 5.2]}, {"step": "NH3* → NH2* + H*", "times": "6", "rev-vdW-DF2": [-1.23, 0.82, 5.1, 6.3, 7.1], "r²SCAN+rVV10": [-1.3, 0.83, 4.9, 6.1, 7.0], "optB88-vdW": [-1.26, 0.85, 4.7, 6.0, 6.9], "RPBE": [-1.04, 0.94, 3.7, 5.2, 6.2], "bonds_at_the_saddle": "N–H 1.40 Å", "log10_prefactor": 13.4}, {"step": "NH2* → NH* + H*", "times": "6", "rev-vdW-DF2": [-0.64, 1.0, 4.3, 5.8, 6.9], "r²SCAN+rVV10": [-0.66, 1.03, 3.9, 5.5, 6.7], "optB88-vdW": [-0.66, 1.06, 3.6, 5.3, 6.5], "RPBE": [-0.55, 1.1, 3.2, 4.9, 6.2], "bonds_at_the_saddle": "N–H 1.44 Å", "log10_prefactor": 14.6}, {"step": "NH* → H* + N*", "times": "6", "rev-vdW-DF2": [-0.04, 1.58, -2.6, 0.1, 2.0], "r²SCAN+rVV10": [-0.03, 1.64, -3.1, -0.3, 1.6], "optB88-vdW": [-0.07, 1.62, -3.0, -0.2, 1.8], "RPBE": [-0.02, 1.62, -2.9, -0.2, 1.8], "bonds_at_the_saddle": "N–H 1.46 Å", "log10_prefactor": 14.1}, {"step": "5 TaN(s) + N* → Ta5N6(s)", "reaction_energy_eV": {"rev-vdW-DF2": 0.7, "r²SCAN+rVV10": 0.81, "optB88-vdW": 0.7, "RPBE": 0.83}}, {"step": "2 H* → H2(g)", "times": "9", "note": "No minimum was found for H2*, whose pieces stand for it.", "rev-vdW-DF2": [1.92, 1.92, -4.5, -1.0, 1.4], "r²SCAN+rVV10": [2.09, 2.09, -6.3, -2.5, 0.2], "optB88-vdW": [1.9, 1.9, -4.3, -0.9, 1.6], "RPBE": [1.61, 1.61, -1.2, 1.7, 3.8], "log10_prefactor": 15.9}]}]}, "competing_reactions": {"fastest_steps_of_each_reactant_and_ligand": {"NH3*": [{"step": "NH3* + N* → NH2* + NH*", "rev-vdW-DF2": [-1.19, 0.25, 10.9, 11.1, 11.2], "r²SCAN+rVV10": [-1.27, 0.26, 10.7, 11.0, 11.1], "optB88-vdW": [-1.19, 0.29, 10.4, 10.7, 10.9], "RPBE": [-1.02, 0.39, 9.4, 9.8, 10.2], "bonds_at_the_saddle": "N–H 1.34 Å, N–H 1.34 Å", "log10_prefactor": 13.2}, {"step": "NH3* + NH* → 2 NH2*", "rev-vdW-DF2": [-0.59, 0.72, 5.4, 6.5, 7.2], "r²SCAN+rVV10": [-0.64, 0.74, 5.2, 6.3, 7.1], "optB88-vdW": [-0.6, 0.77, 4.8, 6.0, 6.9], "RPBE": [-0.49, 0.88, 3.7, 5.1, 6.1], "bonds_at_the_saddle": "N–H 1.34 Å, H–N 1.35 Å", "log10_prefactor": 12.8}, {"step": "NH3* → NH2* + H*", "values": "as above"}, {"step": "NH3* → NH3(g)", "rev-vdW-DF2": [1.69, 1.69, -1.3, 1.6, 3.6], "r²SCAN+rVV10": [1.84, 1.84, -3.0, 0.2, 2.5], "optB88-vdW": [1.72, 1.72, -1.6, 1.3, 3.4], "RPBE": [1.22, 1.22, 3.7, 5.7, 7.1], "log10_prefactor": 16.4}]}, "the_precursor_alone": {"about": "One dose and purge of the precursor on the clean face at 400 °C, in rev-vdW-DF2's simulation.", "gases_given_off_less_taken_up_per_nm2": {"TaI5(g)": -550, "TaI4(g)": 550, "I2(g)": 280, "I(g)": 0.8}, "left_on_each_nm2": {"I*": 3.5, "TaNI3*": 0.58}, "doubt": "For its gases to leave at 400 °C, the model's crowding has to weaken their binding: TaI4's by at least 2.8 eV, I2's by at least 3.1 eV and I's by at least 1.8 eV. On a real face they may stay, or react in another way.", "one_of_its_routes": "TaI5(g) → TaI4(g) + 1/2 I2(g)", "steps": [{"step": "TaI5(g) → TaI2* + 3 I*", "values": "as above"}, {"step": "TaI2* + I* → TaI3*", "rev-vdW-DF2": [0.19, 0.22, 10.0, 10.4, 10.7], "r²SCAN+rVV10": [0.17, 0.2, 10.1, 10.5, 10.8], "optB88-vdW": [0.18, 0.2, 10.2, 10.6, 10.8], "RPBE": [0.24, 0.28, 9.4, 9.9, 10.2], "bonds_at_the_saddle": "Ta–I 3.30 Å", "log10_prefactor": 12.3}, {"step": "TaI3* + I* → TaI4*", "note": "Its lowest proposed path had no saddle. Any further barrier is the height of a pose on that path over the lowest one. In DFT further bonds parted beyond its top.", "rev-vdW-DF2": [1.52, 1.52, -3.2, -0.3, 1.8], "r²SCAN+rVV10": [1.59, 1.59, -3.9, -0.9, 1.2], "optB88-vdW": [1.43, 1.43, -2.3, 0.5, 2.4], "RPBE": [1.29, 1.29, -0.7, 1.8, 3.5], "log10_prefactor": 13.1}, {"step": "TaI4* → TaI4(g)", "rev-vdW-DF2": [5.47, 5.47, -39.1, -29.1, -22.2], "r²SCAN+rVV10": [5.76, 5.76, -42.2, -31.7, -24.4], "optB88-vdW": [5.49, 5.49, -39.4, -29.4, -22.4], "RPBE": [3.37, 3.37, -16.8, -10.7, -6.5], "log10_prefactor": 19.0}, {"step": "2 I* → I2(g)", "times": "1/2", "values": "as above"}]}, "by_thermodynamics": {"about": "Each reactant's most favourable overall reaction by itself or with the film, whatever its rate, among the calculated solids and this network's gases, by rev-vdW-DF2's free energy at 300 °C.", "TaI5": {"reaction": "TaI5(g) → TaI5(s)", "electronic energy, and free energy at 200, 300 and 400 °C with each gas at 1 bar, in eV": {"rev-vdW-DF2": [-1.25, -0.3, -0.11, 0.06], "r²SCAN+rVV10": [-1.37, -0.42, -0.23, -0.05], "optB88-vdW": [-1.54, -0.59, -0.4, -0.22], "RPBE": [0.67, 1.62, 1.8, 1.98]}, "agreement": "The functionals disagree on the sign at 300 °C, where they differ by up to 2.20 eV, or 346% of its mean size."}, "NH3": {"reaction": "5 TaN(s) + NH3(g) → Ta5N6(s) + 3/2 H2(g)", "electronic energy, and free energy at 200, 300 and 400 °C with each gas at 1 bar, in eV": {"rev-vdW-DF2": [-0.01, -0.57, -0.62, -0.67], "r²SCAN+rVV10": [0.12, -0.44, -0.49, -0.54], "optB88-vdW": [-0.15, -0.71, -0.76, -0.81], "RPBE": [0.42, -0.15, -0.19, -0.25]}, "agreement": "The functionals agree on the sign at 300 °C, where they differ by up to 0.57 eV, or 111% of its mean size."}}, "decomposition_in_the_gas": {"method": "Single points in Gaussian bases in our DFT code, on PBE0-D3(BJ) structures, for the single steps that a search with the learned potential OrbMol-v2 found likeliest. Saddles have transition-state theory's rates, and bonds that break without one a ceiling, from rejoining at every collision. The rates are for 10 Pa of the vapour in 100 Pa of N2, and are forward ones alone, so less is lost where the products rejoin. Surfaces, chains and routes of several steps aren't counted, and can be far faster. Against 5 measured rates of silanes' and aluminium alkyls' eliminations at high pressure, the rates were off by a mean factor of 18.1 in ωB97M-V, 19.8 in PBE0-D3(BJ) and 86.0 in r²SCAN-D4. As free-energy barriers, in ωB97M-V, 8 differences between them of over 0.2 eV (0.68 on average) were 29% off, and 100% had the right sign. So ωB97M-V missed our pass mark (tenfold, with differences under 50% off and 85% right in sign). No transition metal's rate was checked, nor the slowing at low pressure. These rates aren't in the simulation.", "TaI5": {"fastest_at_400_°C": "TaI5 → TaI4 + I", "doubts": ["Some of these results are doubtful; see the notes after them."], "log10 of a ceiling on the calculated channels' forward rate per second at 200, 300 and 400 °C": {"ωB97M-V": [-0.5, 1.7, 3.1], "PBE0-D3(BJ)": [-3.6, -0.6, 1.3], "r²SCAN-D4": [-3.6, -0.6, 1.3], "ωB97M(2)": [-3.8, -0.8, 1.2], "CCSD(T)": [-3.2, -0.3, 1.5]}, "notes_on_the_results": {"doubts": ["ωB97M-V's energy of TaI5 → TaI4 + I is 31 kJ/mol below CCSD(T)'s 212 (both electronic), so the main value is unsure."]}}, "NH3": {"fastest_at_400_°C": "NH3 → NH2 + H", "log10 of a ceiling on the calculated channels' forward rate per second at 200, 300 and 400 °C": {"ωB97M-V": [-38.2, -29.6, -23.6], "PBE0-D3(BJ)": [-36.8, -28.6, -22.7], "r²SCAN-D4": [-36.3, -28.1, -22.3], "ωB97M(2)": [-38.4, -29.8, -23.8], "CCSD(T)": [-37.9, -29.4, -23.5]}}}}, "simulated_growth": {"about": "Simulated every 25 °C. Growth is the metal's atoms a nm² in the last cycle, and counts from 0.15. It's unlimited, as in chemical vapour deposition, if it's over 30 or if a dose of the precursor by itself still deposits over a quarter as much after 200 to 1,900 s of it, on the shared steps, which lack any traps or routes that this cycle's add. That deposit may then still be changing, by tenfold or more. What one reactant deposits otherwise is named at about that share, and etching is a net loss of the metal. Such rates assume an endless supply of gas. Self-limited growth needn't be saturated, since the cycle may clear the residues that stop a reactant by itself. A window is where growth is self-limited, the metal's share of the deposit is within 9 at.% of the film's, the precursor doesn't go on depositing with its residues, and no foreign solid is named. One is named only if it's favoured at the end of every dose (in unlimited growth, of the precursor's), among the elements and the incomplete set of compounds, nearly all binary, that were calculated. The face also has to hold over one atom a nm² of each of its foreign elements, even if only in whole ligands, so a solid may be favoured within a window too. Of several, the one that gains most for each of its atoms is named, though another may be more stable. Where the cycles swing, and no solid passes that test in all of them, one that passes it in over half of them is named. All four functionals put every checked deposition from a halide, a carbonyl or RuO4 too far uphill, by about half of its enthalpy's mean size, so a lack of growth, or etching, may be false even where they agree.", "doubt": "On a nitride the model has only some of the states through which a real cycle may run, and the metal has to lose its halogens and organic ligands before it joins the film. That can decide the outcome, so a lack of growth may be false. At 450 °C in r²SCAN+rVV10; 425 to 450 °C in optB88-vdW; 500 °C in RPBE the deposit has over 1.25 N for each Ta, so it's partly or wholly a higher nitride, though within 9 at.% of TaN. TaI4 leaves as fast as its vapour pressure in the model allows at 150 °C in rev-vdW-DF2; 200 to 225 °C in optB88-vdW. That rate is an upper bound, and the pressure can be several powers of ten off, so any etching, onset or end of growth there is unsure. In rev-vdW-DF2 TaI5's dose is over 10,000 times its vapour pressure at 50 °C, so it would probably just condense there. The model doesn't let it, so any growth there may be false. In rev-vdW-DF2 at 375 °C more of the metal goes into Ta5N6 than into TaN. It counts as the film because the whole deposit is within 9 at.% of its composition. In rev-vdW-DF2 at 325 to 400 °C a dose converts or removes nearly all of the main solid in the one layer within reach, so with a deeper reach it might go on. Whether rev-vdW-DF2 has a window rests on which adsorbates are assumed to crowd each other.", "rev-vdW-DF2": {"outcomes": {"50 to 300 °C": "no growth of TaN", "325 °C": "no growth of TaN; a dose converts or removes nearly all of the main solid within reach, so the amounts may depend on that assumed depth", "350 to 650 °C": "self-limited growth; a dose converts or removes nearly all of the main solid within reach, so the amounts may depend on that assumed depth"}, "°C": [100, 150, 200, 250, 300, 350, 400], "Ta in a cycle": [0, 0, 0, 0, 0.021, 2.0, 3.7], "N in a cycle": [0, 0, 0, 0, 0.032, 2.5, 4.2], "Ta from the precursor alone": [0, 0, 0, -0.036, 0, 0.0058, 0.016], "at_325_°C_where_the_cycles_give_no_growth": {"left_on_each_nm2": {"N*": 3.5, "TaNI3*": 2.3, "H*": 1.9, "I*": 0.21}, "most_limiting_step": "2 N* → N2*, in the dose and purge of NH3. Its barrier on the bare face is 2.31 eV. Made ten times faster both ways, it raises the growth a few cycles later from 0.13 to 1.3, the most of 21 tried that pile up no residue. Over the last 20 of 200 more cycles the mean growth is 1.3 with that haste, and 0.13 without."}}, "r²SCAN+rVV10": {"outcomes": {"50 to 350 °C": "no growth of TaN", "375 to 400 °C": "self-limited growth, off the film's composition", "425 °C": "self-limited growth, off the film's composition; a dose converts or removes nearly all of the main solid within reach, so the amounts may depend on that assumed depth", "450 to 650 °C": "self-limited growth; a dose converts or removes nearly all of the main solid within reach, so the amounts may depend on that assumed depth"}, "°C": [100, 150, 200, 250, 300, 350, 400], "Ta in a cycle": [0, 0, 0, 0, 0, 0.044, 0.74], "N in a cycle": [0.019, 0, 0, 0, 0, 0.072, 1.1], "Ta from the precursor alone": [0, 0, 0, 0, -0.057, 0, -0.006], "at_350_°C_where_the_cycles_give_no_growth": {"left_on_each_nm2": {"N*": 3.5, "H*": 3.1, "TaNI3*": 2.4, "I*": 0.11}, "most_limiting_step": "TaNI* → TaN* + I*, in the dose and purge of TaI5. Its barrier on the bare face is 0.25 eV. Made ten times faster both ways, it raises the growth a few cycles later from 0.044 to 0.12, the most of 22 tried that pile up no residue. Over the last 20 of 200 more cycles the mean growth is 0.12 with that haste, and 0.044 without."}}, "optB88-vdW": {"outcomes": {"50 to 325 °C": "no growth of TaN", "350 °C": "self-limited growth, off the film's composition", "375 to 400 °C": "self-limited growth, off the film's composition; a dose converts or removes nearly all of the main solid within reach, so the amounts may depend on that assumed depth", "425 to 650 °C": "self-limited growth; a dose converts or removes nearly all of the main solid within reach, so the amounts may depend on that assumed depth"}, "°C": [100, 150, 200, 250, 300, 350, 400], "Ta in a cycle": [0, 0, 0, 0, 0.012, 0.54, 4.2], "N in a cycle": [0.043, 0, 0, 0, 0.021, 0.87, 6.5], "Ta from the precursor alone": [0, 0, -0.019, -0.01, 0, -0.016, 0], "at_325_°C_where_the_cycles_give_no_growth": {"left_on_each_nm2": {"N*": 3.6, "TaNI3*": 2.3, "H*": 1.7, "I*": 0.2}, "most_limiting_step": "TaNI* → TaN* + I*, in the dose and purge of TaI5. Its barrier on the bare face is 0.15 eV. Made ten times faster both ways, it raises the growth a few cycles later from 0.1 to 0.33, the most of 20 tried that pile up no residue. Over the last 20 of 200 more cycles the mean growth is 0.33 with that haste, and 0.1 without."}}, "RPBE": {"outcomes": {"50 to 275 °C": "no growth of TaN", "300 °C": "self-limited growth, off the film's composition", "325 to 475 °C": "self-limited growth, off the film's composition; a dose converts or removes nearly all of the main solid within reach, so the amounts may depend on that assumed depth", "500 to 650 °C": "self-limited growth; a dose converts or removes nearly all of the main solid within reach, so the amounts may depend on that assumed depth"}, "°C": [100, 150, 200, 250, 300, 350, 400], "Ta in a cycle": [0, 0, 0, 0, 1.5, 3.7, 3.9], "N in a cycle": [0, 0.0082, 0, 0, 2.5, 6.2, 6.3], "Ta from the precursor alone": [0, -0.01, 0, 0, 0, 0, -0.0052], "still_changing_in_the_last_cycle": "200 °C", "at_275_°C_where_the_cycles_give_no_growth": {"left_on_each_nm2": {"NH*": 2.5, "TaNI3*": 2.4, "N*": 1.2, "H*": 0.43}, "most_limiting_step": "2 I* → I2(g), in the dose and purge of TaI5. Its barrier on the bare face is 4.41 eV. Made ten times faster both ways, it raises the growth a few cycles later from 0.0098 to 0.97, the most of 28 tried that pile up no residue. Over the last 20 of 200 more cycles the mean growth is 0.97 with that haste, and 0.0098 without."}}, "rev-vdW-DF2, if every adsorbate crowds every other": {"50 to 425 °C": "no growth of TaN", "450 to 475 °C": "self-limited growth, off the film's composition", "500 to 650 °C": "self-limited growth; a dose converts or removes nearly all of the main solid within reach, so the amounts may depend on that assumed depth"}, "rev-vdW-DF2, if a metal atom can join or leave the film with one halogen, as at a kink": {"50 to 225 °C": "no growth of TaN", "250 to 275 °C": "self-limited growth, off the film's composition", "300 to 325 °C": "self-limited growth, off the film's composition; a dose converts or removes nearly all of the main solid within reach, so the amounts may depend on that assumed depth", "350 to 650 °C": "self-limited growth; a dose converts or removes nearly all of the main solid within reach, so the amounts may depend on that assumed depth"}}, "one_simulated_cycle": {"about": "Cycle 82 of rev-vdW-DF2's simulation at 375 °C, on each nm². Only the largest amounts are given.", "doses": [{"dose": "TaI5", "gases_given_off_less_taken_up": {"TaI5(g)": -130, "TaI4(g)": 120, "I2(g)": 68, "I(g)": 0.2, "H2(g)": 0.065}, "left_after_its_purge": {"I*": 3.5, "N*": 1.9, "TaNI3*": 0.83, "H*": 0.091}, "change_in_solids": {"TaN(s)": 8.7, "Ta5N6(s)": -1.1, "Ta4N5(s)": -0.074, "Ta3N5(s)": -0.028}}, {"dose": "NH3", "gases_given_off_less_taken_up": {"H2(g)": 2000, "NH3(g)": -1300, "N2(g)": 670, "I2(g)": 0.23, "I(g)": 0.028}, "left_after_its_purge": {"N*": 3.6, "I*": 3.4, "TaNI3*": 0.71, "H*": 0.21}, "change_in_solids": {"TaN(s)": -8.3, "Ta5N6(s)": 1.6, "Ta4N5(s)": 0.11, "Ta3N5(s)": 0.04}}]}, "simulated_window_up_to_400_°C": {"rev-vdW-DF2": "350 to 400 °C", "r²SCAN+rVV10": "none", "optB88-vdW": "none", "RPBE": "none", "agreement": "The functionals disagree on whether there is one.", "rev-vdW-DF2, if every adsorbate crowds every other": "none", "rev-vdW-DF2, if the steps whose tops weren't found have no barrier": "350 to 400 °C", "rev-vdW-DF2, if a metal atom can join or leave the film with one halogen, as at a kink": "350 to 400 °C", "self-limited growth, without the window's other conditions": {"rev-vdW-DF2": "350 to 400 °C", "r²SCAN+rVV10": "375 to 400 °C", "optB88-vdW": "350 to 400 °C", "RPBE": "300 to 400 °C"}}}